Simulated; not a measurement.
{"formula": "CuAlO2", "space_group": "P6_3/mmc", "property": "point defect", "of": {"defect": "Cu vacancy"}, "method": {"name": "r²SCAN supercell at one k-point, searched from several starting structures in PBEsol, corrected for its size, and set against HSE06's band edges", "program": "VASP 6.6.1, with our DFT code for the band edges and the permittivity, and pydefect 0.10.1 for the correction", "known_error": "This sort of defect wasn't checked systematically, but donors' levels deeper than 0.1 eV were 0.4 eV from measured ones on average, and anion vacancies' 0.6 eV; formation energies were 0.5 eV off for Schottky and Frenkel pairs, nearly all in halides, and a like calculation of neutral oxygen vacancies was 0.8 eV off."}, "notes": ["Charges from +1 to −1 were calculated, in a supercell of 96 atoms whose images lie 9.9 Å apart. There, at one mean-value k-point, away from Γ, VASP relaxed eight defect structures with PBEsol, and then, with r²SCAN, the best at each charge that the defect held. A relaxation stops, often at its first step in the second functional, once it is predicted to gain under 4 meV more in the first or 8 meV in the second, and that gain is counted. One that runs out of steps may have up to 50 meV left. The size correction (after Kumagai and Oba) uses a static permittivity of 6.7 to 10.2 by axis.", "The remaining notes are on the crystal's structure and ground state.", "r²SCAN puts Cu's and Ag's filled d levels too high, so such a compound's gap is typically 0.8 to 1.5 eV too narrow, and can close."], "caution": "Some of these results are doubtful; see the notes after them.", "values": {"host_band_gap_eV": 3.49, "stable_charges": [0, -1], "transition_levels": [{"charges": "0/-1", "above_valence_band_eV": 0.17, "below_conduction_band_eV": 3.33, "kind": "probably a shallow acceptor"}], "formation_energy_with_fermi_level_at_valence_band_top_eV": {"0": 1.79, "-1": 1.96}, "formation_energy_with_fermi_level_in_mid_gap_eV": 0.21, "growth_for_these_energies": {"favours_the_defect": "most", "chemical_potentials_from_elements_at_0_K_eV": {"Cu": -0.21}, "in_equilibrium_with": ["solid Al₂O₃ from the Materials Project", "solid CuO from the Materials Project"]}, "opposite_growth": {"chemical_potentials_from_elements_at_0_K_eV": {"Cu": 0.0}, "in_equilibrium_with": ["elemental Cu"], "adds_to_formation_energy_eV": 0.21}, "unpaired_electrons": {"0": 1, "-1": 0}}, "structure": {"cell": {"a": 2.845, "c": 11.295}, "sites": [["Cu", "2c", "1/3", "2/3", 0.25], ["Al", "2a", 0, 0, 0], ["O", "4f", "1/3", "2/3", 0.0853]], "relaxed_in": "r²SCAN", "starting_structure": "a measured one from the Crystallography Open Database"}, "ground_state": {"method": "r²SCAN", "program": "our DFT code", "energy_above_hull_meV_per_atom": 0, "magnetic_order": "none"}, "notes_on_the_results": {"notes": ["Aligned by the mean electrostatic potential, HSE06's valence-band top lies 0.86 eV below r²SCAN's, and its conduction-band bottom 0.35 eV above r²SCAN's, whose gap is 2.28 eV with the supercell's settings. Unless it is said below, a deep level stays put while those edges move, so its depth changes by that edge's shift.", "At a charge of 0 the hole has a wide orbital made of the band's own states, so that hole's energy is counted from the valence-band top, and moves with it from r²SCAN to HSE06.", "At a charge of −1, its 2 nearest O (at first 1.86 Å away) move about 0.05 Å outwards. At a charge of 0, with one unpaired electron, its 2 nearest O (at first 1.86 Å away) move about 0.05 Å outwards.", "The following capture's numbers are only for information, and aren't settled, since a carrier has a wide orbital, which so small a cell confines. At a charge of 0 the defect can capture an electron from the conduction-band bottom, which frees 3.33 eV. The atoms then move, by 0.2 amu^½ Å in mass-weighted distance, and give 0.12 eV to phonons, so the emission peaks at 3.20 eV. Of that relaxation, 0.11 eV is the correction for the cell's size, mostly for the ions' polarisation beyond it. The motion and its forces are only those within the cell. They relax too little within the cell for the phonons' energy to be told from noise, but by a classical estimate the band is 0.19 eV wide at half its height at 300 K. The two states' parabolas cross 20.7 eV up, which is the classical barrier to capture without light. Any error in HSE06's gap passes into these energies.", "With the Fermi level at the valence-band top, the formation energy is 2.10 eV at a charge of +1. By these runs that charge is never stable, and in a larger cell the defect may not keep it.", "O₂ is taken as no richer than at 1000 K and 1 bar, and all else is at 0 K. With the Fermi level less than 1.53 eV below the conduction-band bottom its energy is below zero, so it would form until it had pushed the Fermi level back.", "The level (0/−1) is probably shallow, since nearly all of its depth is the correction for the cell's size. HSE06 often makes so wide a gap too narrow, by a few tenths of an eV or, in the widest, by over 2 eV, so levels may lie further from one edge or both than is given, and one just inside the true gap may be missed. The edges' error also passes into the formation energies of charged states, and of those with a shallow or localised carrier."]}, "run_times": {"this_property": ["Our DFT code, r²SCAN single point (8 atoms, 128 k-points): 3 s on 4 vCPUs (AMD EPYC 9R45).", "Our DFT code, HSE06 single point with band energies (8 atoms, 128 k-points, bands at 4 k-points): 19 s on 16 vCPUs (Intel Xeon).", "Our DFT code, r²SCAN single point with band energies (8 atoms, 300 k-points, bands at 4 k-points): 5 s on 4 vCPUs (Intel Xeon 6975P-C).", "Our DFT code, r²SCAN DFPT Γ-point phonons, permittivity and Born charges with their ground state (8 atoms, 300 k-points, further k-points of its own for the field's response): 28 s on 4 vCPUs (AMD EPYC 9R45).", "pydefect, finite-size charge corrections, 10 runs: 2 to 3 s each on 4 vCPUs, summing to 24 s.", "Its runs, timed or not, include those on the perfect crystal, and any on an element, but not those behind its hull of competing phases."]}}